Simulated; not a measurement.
{"formula": "K3Rh2IrSe6", "space_group": "C2/m", "property": "effective masses", "method": {"name": "r²SCAN without spin–orbit coupling or phonons, as the bare bands' conductivity masses, averaged over each edge's carriers at 300 K", "program": "The DFT code and BoltzTraP2 26.3.1", "known_error": "We have no test on the edges of a gap that may lie between d levels, whose masses depend strongly on the functional."}, "notes": ["A carrier's mass is the harmonic mean over directions.", "The distance to the next band is the least at one k-point, among the states within 0.1 eV of the edge.", "Spin–orbit coupling on its heavy atoms can change the masses markedly.", "Coordinates of k are in the reciprocal axes of the conventional cell."], "caution": "Some of these results are doubtful; see the notes after them.", "values": {"electron_mass_mₑ": 0.4, "electron_masses_by_direction_mₑ": {"along a": 0.33, "along b": 0.35, "normal to the ab plane": 0.62}, "electron_density_of_states_mass_mₑ": 1.3, "effective_density_of_conduction_states_at_300_K_per_cm3": 3.9e+19, "conduction_bottom_at": "near k = (0.52, 0, −0.47)", "distance_to_the_next_conduction_band_eV": 0.18, "hole_mass_mₑ": 1.2, "hole_masses_by_direction_mₑ": {"along b": 0.93, "along a": 0.94, "normal to the ab plane": 2.2}, "hole_density_of_states_mass_mₑ": 5.0, "effective_density_of_valence_states_at_300_K_per_cm3": 2.8e+20, "valence_top_at": "near k = (0.15, 0.44, 0.37)", "distance_to_the_next_valence_band_eV": 0.15}, "structure": {"cell": {"a": 6.687, "b": 11.58, "c": 7.432, "beta": 107.45}, "sites": [["K", "2a", 0, 0, 0], ["K", "4g", 0, 0.3331, 0], ["Rh", "4h", 0, 0.1667, 0.5], ["Ir", "2d", 0, 0.5, 0.5], ["Se", "4i", 0.2237, 0, 0.6703], ["Se", "8j", 0.2233, 0.3335, 0.6703]], "relaxed_in": "r²SCAN", "starting_structure": "a calculated one from the Alexandria database"}, "ground_state": {"method": "r²SCAN", "program": "dft", "energy_above_hull_meV_per_atom": 3, "magnetic_order": "none"}, "notes_on_the_results": {"notes": ["HSE06 puts the valence top at zone-boundary point k = (0, 1, 0), so the holes' masses may differ from these.", "The remaining notes are on the crystal's structure and ground state.", "At its size, the gap in r²SCAN is typically 20 to 40% too narrow, by our tests, and can be under half the real one."]}, "run_times": {"this_property": ["r²SCAN single point with band energies, 6 runs (12 atoms, 32 k-points): from 13 s (bands at 63 k-points) to 65 s (bands at 320 k-points) on 16 vCPUs, summing to 3.2 min.", "r²SCAN single point with band energies (12 atoms, 32 k-points, bands at 2 k-points): 14 s on 4 vCPUs (Intel Xeon).", "BoltzTraP2, band interpolation and Boltzmann transport (12 atoms, 5 bands, 735 irreducible k-points): 30 s on 4 vCPUs (AMD EPYC).", "Together these used 54 vCPU-minutes."]}}